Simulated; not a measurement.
{"formula": "KSi2P3", "space_group": "C2/c", "property": "doping limits", "method": {"name": "r²SCAN supercells of the charged native defects, at one k-point, corrected for their size, and set against HSE06's band edges", "program": "VASP 6.6.1, with our DFT code for the band edges and the permittivity, and pydefect 0.10.1 for the correction", "known_error": "Where two crystals' limits differed by 0.75 eV or more, the one with the lower value had reached the higher measured carrier density in 26 of 26 p-type pairs, mostly against three oxides, and 36 of 47 n-type ones, and in wide gaps the limits can be too hopeful by 0.7 eV or more."}, "notes": ["The limits are from vacancies of K, Si and P; interstitial K, Si and P; the antisites P on K, P on Si, K on P and Si on P. Of the sites of Si and P, only three each were calculated. Net charges are in brackets, with any spin. With its electrons paired, each is taken at its usual charges, or, if it has none, at growing charges of both signs, up to one that is too great for it, and beyond 4 only as far as its ions' full charges lead. Unpaired electrons are tried where one of those states has a level for them. A listed state needn't be the defect's stable one anywhere in the gap, and at a high charge may include carriers that the host traps beside it. The supercell has 96 atoms, and its images lie 10.2 Å apart. There, at one mean-value k-point, away from Γ, VASP relaxed 117 defect structures with PBEsol, and then, with r²SCAN, each defect's best at each charge that it held. A relaxation stops, often at its first step in the second functional, once it is predicted to gain under 4 meV more in the first or 8 meV in the second, and that gain is counted. One that runs out of steps may have up to 50 meV left. The size correction (after Kumagai and Oba) uses a static permittivity of 8.9 to 11.3 by axis.", "A limit is the Fermi level at which the first of these native defects costs nothing, and says nothing of whether a dopant dissolves or is shallow.", "The remaining notes are on the crystal's structure and ground state.", "The gap in r²SCAN is typically 20 to 30% too narrow, by our tests."], "values": {"host_band_gap_eV": 1.68, "p_type_limit_above_valence_band_eV": -0.19, "n_type_limit_below_conduction_band_eV": -0.61, "growth_for_these_limits": "the best for each doping", "are_only_lower_bounds": true}, "structure": {"cell": {"a": 10.17, "b": 10.169, "c": 21.15, "beta": 96.91}, "sites": [["K", "8f", 0.0791, 0.1877, 0.0678], ["K", "8f", 0.1703, 0.4371, 0.432], ["Si", "4e", 0, 0.0605, 0.25], ["Si", "4e", 0, 0.5643, 0.25], ["Si", "8f", 0.0311, 0.1876, 0.874], ["Si", "8f", 0.2191, 0.4376, 0.6265], ["Si", "8f", 0.2481, 0.1876, 0.75], ["P", "8f", 0.0786, 0.3129, 0.5637], ["P", "8f", 0.1019, 0.4306, 0.185], ["P", "8f", 0.1155, 0.0554, 0.6838], ["P", "8f", 0.1345, 0.1942, 0.3151], ["P", "8f", 0.1487, 0.3197, 0.8162], ["P", "8f", 0.1719, 0.0624, 0.9364]], "relaxed_in": "r²SCAN", "starting_structure": "a measured one from the Crystallography Open Database"}, "ground_state": {"method": "r²SCAN", "program": "our DFT code", "energy_above_hull_meV_per_atom": 0, "magnetic_order": "none"}, "notes_on_the_results": {"notes": ["Aligned by the mean electrostatic potential, HSE06's valence-band top lies 0.31 eV below r²SCAN's, and its conduction-band bottom 0.13 eV above r²SCAN's, whose gap is 1.24 eV with the supercell's settings. The chemical potentials are bounded by the crystal's competing phases, calculated in our DFT code with r²SCAN at 0 K. Any lower form of its own formula is ignored.", "p-type limit: −0.19 eV, counted from the valence-band top into the gap, and so inside the band. Only with the Fermi level there would interstitial Si (4+) and P on Si (+) cost nothing. By HSE06's edges that is too near the edge to tell whether p-type doping is hindered. This is in the growth that favours p-type doping most, with chemical potentials, counted from the elements at 0 K, of −1.01 eV for K, −0.11 eV for Si and −0.47 eV for P, in equilibrium with solid K₂SiP₂ from the Materials Project.", "In that growth, with the Fermi level at the valence-band top, the formation energies, in the order in which the donors would pin it, are 0.76 eV for interstitial Si (4+), 0.19 eV for P on Si (+), 0.67 eV for interstitial Si (3+, spin 1/2), 1.04 eV for interstitial P (3+), 0.89 eV for interstitial Si (2+), 0.55 eV for interstitial K (+), 1.25 eV for interstitial P (2+, spin 1/2), 2.63 eV for K on P (4+), 1.41 eV for K on P (2+), 2.13 eV for K on P (3+, spin 1/2), 1.94 eV for P on K (2+), 1.00 eV for interstitial P (+), 1.29 eV for the P vacancy (+), 1.93 eV for K on P (+, spin 1/2), 2.01 eV for interstitial Si (+, spin 1/2) and 2.26 eV for P on K (+, spin 1/2). Where a defect costs more at a greater charge, by these energies it never takes that charge with the Fermi level in the gap. Interstitial Si (4+) has 3 P at 2.27 to 2.33 Å and 1 Si at 2.73 Å.", "n-type limit: −0.61 eV, counted from the conduction-band bottom into the gap, and so inside the band. Only with the Fermi level there would the K vacancy (−) and Si on P (−) cost nothing. This is in the growth that favours n-type doping most, with chemical potentials, counted from the elements at 0 K, of −0.98 eV for K, 0.00 eV for Si and −0.56 eV for P, in equilibrium with solid K₂SiP₂ from the Materials Project.", "In that growth, with the Fermi level at the conduction-band bottom, the formation energies, in the order in which the acceptors would pin it, are 0.61 eV for the K vacancy (−), 0.61 eV for Si on P (−), 2.55 eV for the Si vacancy (2−), 1.49 eV for the P vacancy (−), 3.20 eV for P on K (2−), 4.94 eV for the P vacancy (3−), 3.90 eV for K on P (2−), 2.45 eV for interstitial P (−), 2.79 eV for the Si vacancy (−, spin 1/2), 2.92 eV for P on K (−, spin 1/2) and 3.56 eV for K on P (−, spin 1/2). Where a defect costs more at a greater charge, by these energies it never takes that charge with the Fermi level in the gap. Around the K vacancy (−), its 8 nearest P (at first 3.29 to 3.60 Å away) move about 0.05 Å outwards, and its 2 nearest K (at first 3.60 Å away) move about 0.35 Å inwards.", "The P vacancy (3+), the P vacancy (2+), P on K (4+) and P on K (3+) are left out, since each doesn't hold that charge here, and takes electrons from the valence band or from distant atoms. The Si vacancy (4−), the Si vacancy (3−), interstitial P (3−), interstitial P (2−), P on K (4−), P on K (3−), K on P (4−) and K on P (3−) are left out, since each doesn't hold that charge here, and gives electrons to the conduction band or to distant atoms. The P vacancy (2−) is left out, since it gave no energy, so a limit may in truth lie deeper in the gap. Whether a defect holds a charge was tested only in PBEsol or r²SCAN, so a state that is left out might be held with the Fermi level between r²SCAN's band edge and HSE06's. Both limits lie beyond r²SCAN's own band edges, so such a state could pin the Fermi level sooner. A hole or an electron in a wide orbital that is made of a band's own states is taken to move with that band's edge from r²SCAN to HSE06. The formation energies above include that change, which is 1.25 eV for K on P (4+), 0.63 eV for K on P (3+, spin 1/2), 0.26 eV for P on K (2−), 0.13 eV for P on K (−, spin 1/2), 0.26 eV for K on P (2−) and 0.13 eV for K on P (−, spin 1/2)."]}, "run_times": {"this_property": ["Our DFT code, r²SCAN single point (48 atoms, 15 k-points): 9 s on 16 vCPUs (AMD EPYC).", "Our DFT code, HSE06 single point with band energies (48 atoms, 9 k-points, bands at 1 k-point): 3.2 min on 32 vCPUs (Intel Xeon).", "Our DFT code, r²SCAN single point with band energies (48 atoms, 18 k-points, bands at 4 k-points): 28 s on 4 vCPUs (Intel Xeon 6975P-C).", "Our DFT code, r²SCAN DFPT Γ-point phonons, permittivity and Born charges with their ground state (48 atoms, 24 k-points, further k-points of its own for the field's response): 5.1 min on 16 vCPUs (AMD EPYC).", "pydefect, finite-size charge corrections, 144 runs: 2 to 3 s each on 4 vCPUs, summing to 5.2 min.", "Its runs, timed or not, include those on the perfect crystal, and any on an element, but not those behind its hull of competing phases."]}}